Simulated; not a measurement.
{"formula": "V3Al", "space_group": "Pm-3n", "property": "shifts of the vibrations at Γ with pressure", "method": {"name": "harmonic modes at Γ, from force constants by displacements in r²SCAN, in cells with 2% less and more volume, with the shape and atoms relaxed, in the same magnetic order", "program": "The DFT code, with our own scripts for the modes and their slopes", "known_error": "In our only test on a metal, Sb, the slope was nearly twice the measured one, while in 14 insulators without moments, half of 62 measured slopes, all under 10 cm⁻¹ per GPa, were met within 0.4."}, "notes": ["A Grüneisen parameter is −d ln ν/d ln V, and a slope is that times the frequency over the bulk modulus, both at zero pressure and 0 K.", "In our tests, two codes' Grüneisen parameters differed by up to 0.15 for lines above 170 cm⁻¹, and mostly by up to 0.4 for those from 90 to 150, and none under 90 was compared. For a line near 90 cm⁻¹ that pressure softens fast, they were −5.9 and −4.4.", "The magnetic order lowers the symmetry, and so splits some lines. Their means are given.", "The k-points can move a metal's low modes far: in our tests a denser mesh raised one by half in one metal, and made a large imaginary one real in another.", "The remaining notes are on the crystal's structure and ground state.", "A real form can lie above another if it is made at high pressure or temperature. DFT can also misrank two forms, as r²SCAN puts rutile above anatase, and hcp Co above bcc.", "r²SCAN can give a metal moments that are too large, or that the real one lacks, and can choose the wrong order."], "caution": "Some of these results are doubtful; see the notes after them.", "values": {"highest_mode_slope_cm-1_per_GPa": 4.0, "highest_mode_gruneisen_parameter": 1.45, "least_gruneisen_parameter_of_modes_from_50_cm-1": 0.76, "modes": [{"frequency_cm-1": 147, "symmetry": "T2u", "allowed_in": "neither Raman nor infrared", "gruneisen_parameter": 1.9, "slope_cm-1_per_GPa": 2.2, "kinetic_energy_and_motion": "V 81%, Al 19%"}, {"frequency_cm-1": 174, "symmetry": "T1g", "allowed_in": "neither Raman nor infrared", "gruneisen_parameter": 0.95, "slope_cm-1_per_GPa": 1.3, "kinetic_energy_and_motion": "V 100%"}, {"frequency_cm-1": 185, "symmetry": "Eg", "allowed_in": "Raman", "gruneisen_parameter": 1.23, "slope_cm-1_per_GPa": 1.8, "kinetic_energy_and_motion": "V 100%"}, {"frequency_cm-1": 193, "symmetry": "T1u", "allowed_in": "infrared", "gruneisen_parameter": 1.25, "slope_cm-1_per_GPa": 1.9, "kinetic_energy_and_motion": "V 98%"}, {"frequency_cm-1": 200, "symmetry": "T2g", "allowed_in": "Raman", "gruneisen_parameter": 0.91, "slope_cm-1_per_GPa": 1.4, "kinetic_energy_and_motion": "V 100%"}, {"frequency_cm-1": 256, "symmetry": "A2g", "allowed_in": "neither Raman nor infrared", "gruneisen_parameter": 0.76, "slope_cm-1_per_GPa": 1.5, "kinetic_energy_and_motion": "V 100%"}, {"frequency_cm-1": 341, "symmetry": "T2u", "allowed_in": "neither Raman nor infrared", "gruneisen_parameter": 1.5, "slope_cm-1_per_GPa": 4.0, "kinetic_energy_and_motion": "Al 81%, V 19%"}, {"frequency_cm-1": 347, "symmetry": "T1u", "allowed_in": "infrared", "gruneisen_parameter": 1.45, "slope_cm-1_per_GPa": 4.0, "kinetic_energy_and_motion": "Al 82%, V 18%"}], "bulk_modulus_GPa": 128}, "structure": {"cell": {"a": 4.843}, "sites": [["V", "6c", 0.25, 0, 0.5], ["Al", "2a", 0, 0, 0]], "relaxed_in": "r²SCAN", "starting_structure": "a calculated one from the Materials Project"}, "ground_state": {"method": "r²SCAN", "program": "dft", "energy_above_hull_meV_per_atom": 96, "magnetic_order": "antiferromagnetic"}, "notes_on_the_results": {"notes": ["If it's really a metal, free electrons largely hide the infrared lines.", "A separate calculation of its harmonic spectrum, by frozen waves, found no imaginary mode at its own wavevectors.", "The remaining notes are on the crystal's structure and ground state.", "The crystal lies 96 meV per atom above another structure of this formula, one from our own calculations in space group Fm-3m.", "In its magnetic order, a distortion strains the crystal by up to 0.9% and shifts atoms by up to 0.06 Å, which is averaged out in the structure that is given."]}, "run_times": {"this_property": ["r²SCAN relaxation in a fixed cell, 5 runs (8 atoms, 864 k-points, spin-polarised): from 23 s (1 step) to 1.9 min (3 steps) on 16 vCPUs (AMD EPYC), summing to 4.6 min.", "r²SCAN finite-difference Γ-point phonons with their ground state, 3 runs (8 atoms, 864 k-points, spin-polarised): 9.1 to 12 min each on 16 vCPUs (AMD EPYC), summing to 33 min.", "Together these used 9.9 vCPU-hours."]}}